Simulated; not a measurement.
{"formula": "Sr3Ir2O7", "space_group": "P2/c", "property": "orbital make-up of the electronic states", "method": {"name": "r²SCAN, with Löwdin's projections of the states", "program": "our DFT code", "known_error": "In our tests on 61 crystals, our DFT code and VASP agreed within 0.05 eV on a centre and 1 point on a share nine times in ten, but another choice of orbitals often changes a share by 10 to 60% of itself, and typically moves a centre by 0.1 eV, or by 0.3 for an early metal's d and 0.7 for a metal's p."}, "notes": ["Our DFT code projects the states on free atoms' orbitals, made orthogonal by Löwdin's method, and our own script averages over energy, so counts and shares are approximate.", "A shell's centre is the mean energy of the middle 80% of its filled states, over all its element's atoms, and its marks are the means around their 10% and 90% points. Its count includes its share of the bonds, so a formally empty shell has one too.", "What a shell has below the lowest energy that is counted, as in the 2s bands of N, O and F, is left out, so its count can be short.", "Energies are from the valence-band top, and states are counted down to −12 eV. A shell may have gaps between its marks, so its centre is a mean and needn't be a level. Weight in a distant band can pull a mark far out, and the centre too.", "The shares of the highest filled and the lowest empty state are means over any states that are degenerate with them. Those within 0.3 eV can differ, since a flatter band nearby can outweigh that state.", "The rest of the states lies in shells that aren't named, such as most elements' outer s, or in no orbital, as between the atoms. Most metals' empty p shells aren't projected on, so their neighbours' counts and shares take in part of that weight.", "The empty d shell of Sr is projected on for the shares, and not for the counts.", "The d shell of Sr is wide enough to take in part of the neighbours' states, so its weight in the filled states can be too high.", "These states are calculated without spin–orbit coupling, which would split Ir 5d, and could mix or swap the make-up of the band edges.", "The remaining notes are on the crystal's structure and ground state.", "With spin–orbit coupling a gap in r²SCAN is usually too narrow, so it needn't be nearer the real one than the gap without.", "The magnetic orders were compared without spin–orbit coupling, which is strong on Ir, and can change which is lowest.", "r²SCAN can choose the wrong magnetic order, or give one to a crystal that really has none."], "caution": "The crystal's structure or ground state is in some doubt; see the notes after the results.", "structure": {"cell": {"a": 10.825, "b": 5.516, "c": 5.496, "beta": 104.43}, "sites": [["Sr", "2e", 0, 0.2436, 0.25], ["Sr", "4g", 0.3744, 0.251, 0.4415], ["Ir", "4g", 0.1947, 0.2517, 0.8459], ["O", "2e", 0, 0.7717, 0.25], ["O", "4g", 0.1886, 0.4418, 0.5357], ["O", "4g", 0.1975, 0.0587, 0.1551], ["O", "4g", 0.388, 0.2555, 0.9416]], "relaxed_in": "r²SCAN", "starting_structure": "a calculated one from the Materials Project"}, "values": {"filled_shells": {"Ir 5d": {"electrons_per_atom": 6.7, "centre_eV": -3.72, "lower_mark_eV": -7.2, "upper_mark_eV": -0.3}, "O 2p": {"electrons_per_atom": 5.1, "centre_eV": -4.09, "lower_mark_eV": -6.9, "upper_mark_eV": -1.5}}, "shares_within_0.3_eV_of_the_valence_band_top_percent": {"Ir 5d": 58, "O 2p": 36, "Sr 4d": 3, "the rest": 3}, "shares_within_0.3_eV_of_the_conduction_band_bottom_percent": {"Ir 5d": 58, "O 2p": 35, "Sr 4d": 4, "the rest": 2}, "shares_of_the_highest_filled_state_percent": {"Ir 5d": 59, "O 2p": 37, "Sr 4d": 2, "the rest": 3}, "shares_of_the_lowest_empty_state_percent": {"Ir 5d": 59, "O 2p": 33, "Sr 4d": 5, "the rest": 2}}, "ground_state": {"method": "r²SCAN", "program": "our DFT code", "energy_above_hull_meV_per_atom": 30, "magnetic_order": "antiferromagnetic"}, "notes_on_the_results": {"notes": ["The remaining notes are on the crystal's structure and ground state.", "The crystal's relaxation began in space group Ccce with 24 atoms in the primitive cell, and didn't keep that symmetry.", "Without a U, the gap in r²SCAN of a compound with moments on an open d shell can be several times too narrow.", "Spin–orbit coupling takes the ground state's largest spin moment from 0.35 to 0.12 μB."]}, "run_times": {"this_property": ["Our DFT code, r²SCAN single point with density of states, 2 runs (48 atoms, 54 k-points, 330-point k-mesh for the density of states, spin-polarised): 20 min each on 16 vCPUs (AMD EPYC).", "Of these, the runs added for the analysis of the shells (methods run: r²SCAN) used 5.3 vCPU-hours.", "Of these, the runs added for the analysis of the band edges (methods run: r²SCAN) used 5.5 vCPU-hours.", "A calculation may also rest on runs that weren't added for it."]}}